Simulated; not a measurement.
{"formula": "LiLaTe2", "space_group": "Pmmn", "property": "refractive index and optical absorption", "method": {"name": "r²SCAN+rVV10 by independent particles, moved to HSE06's gap, without excitons, local fields, phonons or spin–orbit coupling", "program": "dft", "known_error": "In our tests on 54 crystals with direct gaps over 1.2 eV, it missed the refractive index measured below the gap by 3% on average, while Abbe numbers were about a quarter too high, and absorption near the edge was often only half the measured."}, "notes": ["If p, d or f levels of Te form a band edge, spin–orbit coupling mixes them, which can brighten a weak or forbidden transition, though not one that parity forbids, and can shrink the spread between polarisations. r²SCAN+rVV10 misplaces the f levels of La, so the transitions from or to them are unreliable.", "The onsets share the error of HSE06's gap. In our tests on 150 semiconductors to which it gave 1 to 4 eV, HSE06 missed the measured gap by 0.3 eV on average, and was up to about 1 eV too narrow in ionic ones.", "Coordinates of k are in the reciprocal axes of the conventional cell.", "The remaining notes are on the crystal's structure and ground state.", "Without spin–orbit coupling, a narrow gap in r²SCAN+rVV10 of a compound of Sb, Te, Hg or Tl can be too wide as well as too narrow."], "caution": "Some of these results are doubtful; see the notes after them.", "values": {"refractive_index_at_long_wavelengths": 2.77, "electronic_permittivity": 7.67, "refractive_index_at_589_nm": 3.06, "refractive_index_at_589_nm_by_polarisation": {"along a": 3.0, "along b": 3.04, "along c": 3.15}, "birefringence_at_long_wavelengths": 0.205, "birefringence_at_589_nm": 0.146, "abbe_number": null, "onset_of_direct_absorption_at_1_per_μm_eV": 1.54, "onset_above_band_gap_eV": 0.33, "onset_of_direct_absorption_at_10_per_μm_eV": 2.71, "direct_absorption_at_589_nm_per_μm": 3.8, "efficiency_of_an_ideal_solar_cell_0.5_μm_thick_by_direct_absorption_percent": 23.1}, "structure": {"origin_choice": 2, "cell": {"a": 4.32, "b": 4.721, "c": 12.139}, "sites": [["Li", "2a", 0.25, 0.25, 0.014], ["La", "2a", 0.25, 0.25, 0.6707], ["Te", "2a", 0.25, 0.25, 0.3978], ["Te", "2b", 0.25, 0.75, 0.1306]], "relaxed_in": "r²SCAN+rVV10", "starting_structure": "a calculated one from the Alexandria database"}, "ground_state": {"method": "r²SCAN+rVV10", "program": "dft", "energy_above_hull_meV_per_atom": 24, "magnetic_order": "none"}, "notes_on_the_results": {"notes": ["Every transition is moved up by 0.21 eV, which makes the least direct gap 1.33 eV, as in HSE06. The band gap in HSE06 is 1.21 eV, and without phonons nothing is absorbed between the two.", "The transition across r²SCAN+rVV10's least direct gap, at the zone-boundary point k = (0, 0, 0.5), is forbidden or nearly so: its Kane energy 2|p|²/m is under 0.01 eV. The first transition at that point whose mean Kane energy is 1 eV or more lies 0.19 eV higher.", "Some polarisation reaches 1 per μm at 1.52 eV, and at 1.71 eV all of them do, a spread of 0.20 eV. By axis, it is first reached at 1.52 eV along a, 1.71 eV along b and 1.57 eV along c.", "Up to 8 eV, the mean ε₂, smoothed by 0.1 eV, has peaks of 1.3 at 1.7 eV, 9.3 at 3.5 eV and 12 at 5.2 eV.", "Light of 589 nm lies above the direct gap, so the index there is the real part of a complex one, which we haven't tested and which can change fast with the wavelength. The mean index rises by 0.3310 from 656 to 486 nm, for an Abbe number of 6.2, which doesn't count, since the crystal absorbs at or near those wavelengths.", "Sunlight (AM1.5G) offers 39.7 mA/cm² above the band gap of 1.21 eV, of which a film 500 nm thick on a mirror, with no reflection at its front, absorbs 27.8 by direct transitions. With only the radiative loss of a perfect absorber with that gap, a film's efficiency would be 23.1%.", "Spin–orbit coupling, which is left out, narrows the least direct gap by 0.17 eV, and may move the onsets by as much. The absorption at 589 nm could then be much stronger."]}, "run_times": {"this_property": ["HSE06 single point with band energies (8 atoms, 72 k-points, bands at 2 k-points): 10 s on 16 vCPUs (AMD EPYC).", "r²SCAN+rVV10 single point with independent-particle optics (8 atoms, 128 k-points, 114 bands, k·p interpolation between the k-points): 1.9 min on 4 vCPUs (Intel Xeon).", "r²SCAN+rVV10 single point with independent-particle optics (8 atoms, 128 k-points, 1 k-point for the optics, 38 empty bands): 35 s on 4 vCPUs (Intel Xeon).", "Together these used 12 vCPU-minutes."]}}